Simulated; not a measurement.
{"formula": "CsTc(PO4)2", "space_group": "R-3", "property": "magnetic ground state among collinear orders", "method": {"name": "r²SCAN", "program": "dft", "known_error": "On oxides and halides that come out as metals without a U in our tests, it told rightly whether a magnet has a net moment or is an antiferromagnet in 25 of 44, and gave moments to 32 of 38 that have no magnetic order. Its competing phases and elements may have used any of our builds. Put on one zero, their energies agreed within 0.13 meV per atom in nine of ten, but about one magnetic run in fifty ended in another state."}, "notes": ["The moments are spins alone, and a site's is that within a sphere whose radius is about 0.4 of its atom's shortest bond. That holds only a third to three quarters of a 4d or 5d ion's spin.", "The polarisation is averaged over about 0.1 eV.", "Without a U, r²SCAN can turn an insulating oxide or halide with moments into a metal.", "r²SCAN can give a metal moments that are too large, or that the real one lacks, and can choose the wrong order."], "caution": "Some of these results are doubtful; see the notes after them.", "structure": {"cell": {"a": 4.875, "c": 27.444}, "sites": [["Cs", "3a", 0, 0, 0], ["Tc", "3b", 0, 0, 0.5], ["P", "6c", 0, 0, 0.2286], ["O", "6c", 0, 0, 0.2827], ["O", "18f", 0.0168, 0.3932, 0.8744]], "relaxed_in": "r²SCAN", "starting_structure": "a calculated one from the Alexandria database"}, "values": {"magnetic_order": "ferromagnetic", "kind_of_order_is_decided_in_this_method": false, "net_moment_μB_per_formula_unit": 2.0, "magnetisation_T": 0.12, "site_moments_μB": {"Tc": 1.19}, "spin_polarisation_at_fermi_level_percent": 100, "whole_band_gap_of_the_insulating_spin_eV": 2.26, "list_of_orders": [{"order": "parallel spins", "energy_meV_per_magnetic_atom": 0}, {"order": "spins opposed in none of the Tc–Tc pairs at 4.87 Å and all at 9.57 Å", "energy_meV_per_magnetic_atom": 0.0}, {"order": "spins opposed in 2/3 of the Tc–Tc pairs at 4.87 Å and 1/3 at 9.57 Å", "energy_meV_per_magnetic_atom": 6.9}, {"order": "spins opposed in 2/3 of the Tc–Tc pairs at 4.87 Å and 2/3 at 9.57 Å", "energy_meV_per_magnetic_atom": 8.1}]}, "ground_state": {"method": "r²SCAN", "program": "dft", "energy_above_hull_meV_per_atom": 25}, "notes_on_the_results": {"notes": ["By their coarse meshes of k-points, the list's energies can be several meV off.", "The magnetic order is undecided, since the lowest states are too close to rank with confidence. One of them has opposed spins and no net moment, and the values are for another.", "This is the lowest state found from seven collinear starts. The list's distances and energies, per Tc, are from rougher runs with fewer k-points, on the structure relaxed from parallel spins. The list leaves out the state without moments, which lies at +744.", "The Tc ions lie on a symmetry axis and, by a rough count from the net moment, may have their d level partly filled. Uniform strains that split it led to no clearly lower state, but no run started from a Jahn–Teller distortion that alternates from ion to ion. So r²SCAN could have missed a gap that needs such a distortion, or an order of the orbitals or charges.", "The ground state's Fermi level lies about 0.5 eV below a gap of about 0.6 eV, with 1 hole between them for every 12 atoms. It is a half-metal, with its gap in the minority spin."]}}